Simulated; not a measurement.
{"formula": "V2O2F3", "space_group": "P-1", "property": "orbital make-up of the electronic states", "method": {"name": "r²SCAN+U (U = 1 eV on V), with Löwdin's projections of the states", "program": "our DFT code", "known_error": "In our tests on eleven compounds of Cr to Ni, VASP's U, which acts on other orbitals than our DFT code's, gave the d states 1 to 9 points more of the valence edge, in one made the lowest empty state another band's, and moved the d states' centre up by up to 0.4 eV and the anion's p down by up to 0.6 in the five where those were compared, while another choice of orbitals often changes a share by 10 to 60% of itself."}, "notes": ["Our DFT code projects the states on free atoms' orbitals, made orthogonal by Löwdin's method, and our own script averages over energy, so counts and shares are approximate.", "A shell's centre is the mean energy of the middle 80% of its filled states, over all its element's atoms, and its marks are the means around their 10% and 90% points. Its count includes its share of the bonds, so a formally empty shell has one too.", "What a shell has below the lowest energy that is counted, as in the 2s bands of N, O and F, is left out, so its count can be short.", "Energies are from the valence-band top, and states are counted down to −12 eV. A shell may have gaps between its marks, so its centre is a mean and needn't be a level. Weight in a distant band can pull a mark far out, and the centre too.", "The U lowers the filled states of the shell that it acts on and raises the empty ones, so these figures depend on its size.", "The shares of the highest filled and the lowest empty state are means over any states that are degenerate with them. Those within 0.3 eV can differ, since a flatter band nearby can outweigh that state.", "The rest of the states lies in shells that aren't named, such as most elements' outer s, or in no orbital, as between the atoms. Most metals' empty p shells aren't projected on, so their neighbours' counts and shares take in part of that weight.", "The remaining notes are on the crystal's structure and ground state.", "In our tests on five chlorides and bromides, the gap in r²SCAN with a U was up to 1.5 eV too narrow. We have tested no fluoride, whose gap may be several eV too narrow.", "r²SCAN+U can choose the wrong magnetic order, or give one to a crystal that really has none.", "With a U, an order of the d orbitals can distort a crystal far more than it really does."], "caution": "The crystal's structure or ground state is in some doubt; see the notes after the results.", "values": {"filled_shells": {"V 3d": {"electrons_per_atom": 2.9, "centre_eV": -3.25, "lower_mark_eV": -6.6, "upper_mark_eV": -0.3}, "O 2p": {"electrons_per_atom": 4.9, "centre_eV": -4.37, "lower_mark_eV": -6.4, "upper_mark_eV": -2.6}, "F 2p": {"electrons_per_atom": 5.6, "centre_eV": -5.11, "lower_mark_eV": -6.7, "upper_mark_eV": -3.5}}, "shares_within_0.3_eV_of_the_valence_band_top_percent": {"V 3d": 80, "F 2p": 10, "O 2p": 9, "the rest": 2}, "shares_within_0.3_eV_of_the_conduction_band_bottom_percent": {"V 3d": 87, "O 2p": 7, "F 2p": 5, "the rest": 2}, "shares_of_the_highest_filled_state_percent": {"V 3d": 72, "O 2p": 18, "F 2p": 8, "the rest": 2}, "shares_of_the_lowest_empty_state_percent": {"V 3d": 89, "O 2p": 7, "F 2p": 3, "the rest": 1}, "other_spins_edge_below_the_valence_band_top_eV": 2.12, "other_spins_edge_above_the_conduction_band_bottom_eV": 1.15, "top_and_bottom_have_opposite_spins": false}, "structure": {"cell": {"a": 4.674, "b": 5.355, "c": 6.579, "alpha": 102.29, "beta": 109.56, "gamma": 90.17}, "sites": [["V", "2i", 0.0643, 0.2159, 0.1902], ["V", "2i", 0.3929, 0.2809, 0.7957], ["O", "2i", 0.1298, 0.1216, 0.9091], ["O", "2i", 0.2635, 0.6239, 0.9031], ["F", "2i", 0.0907, 0.241, 0.4927], ["F", "2i", 0.3359, 0.5304, 0.2997], ["F", "2i", 0.4531, 0.0405, 0.2932]], "relaxed_in": "r²SCAN+U (U = 1 eV on V)", "starting_structure": "a guess, made by putting other elements into another crystal's structure, and relaxing or resizing it with learned potentials"}, "ground_state": {"method": "r²SCAN+U", "program": "our DFT code", "energy_above_hull_meV_per_atom": 8, "magnetic_order": "ferromagnetic"}, "notes_on_the_results": {"notes": ["The remaining notes are on the crystal's structure and ground state.", "The crystal's relaxation began in space group C2/c with 14 atoms in the primitive cell, and didn't keep that symmetry.", "The electrons with a U may settle in several states, and this is the lowest that a search found in this cell."]}, "run_times": {"this_property": ["Our DFT code, r²SCAN+U single point with density of states (14 atoms, 210 k-points, 1,287-point k-mesh for the density of states, spin-polarised): 3.4 min on 16 vCPUs (AMD EPYC)."]}}